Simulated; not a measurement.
{"formula": "V5Mo4Fe", "space_group": "P4/mmm", "property": "Bader charges", "method": {"name": "r²SCAN, with Bader's analysis of the density", "program": "our DFT code", "known_error": "In our tests on over 100 crystals, our DFT code's and VASP's mean charges of an element differed by 0.01 e in the median, and by about 0.3 e at most, in perchlorates, where our DFT code's match a calculation with all the electrons."}, "notes": ["Sites are numbered by element in the order of the structure's list, and are given only where an element's atoms differ by 0.05 e or more.", "A Bader charge is not an oxidation state: in a salt it's usually smaller, and in an alloy it also counts how the atoms share the space.", "Our own script averages the atoms' charges, and gives any maximum of the density on a bond between two like atoms of a non-metal or metalloid to those atoms.", "Electrons between the atoms, as in an electride, count as an atom's unless the density has a maximum there.", "The remaining notes are on the crystal's structure and ground state.", "r²SCAN puts the magnetic metals Cr, Fe and Co too low in energy beside many of their compounds, so one that has been made can seem unstable, most of all where that element is among its competing phases.", "r²SCAN can give a metal moments that are too large, or that the real one lacks, and can choose the wrong order."], "caution": "The crystal's structure or ground state is in some doubt; see the notes after the results.", "structure": {"cell": {"a": 3.045, "c": 15.102}, "sites": [["V", "1a", 0, 0, 0], ["V", "2g", 0, 0, 0.2034], ["V", "2g", 0, 0, 0.4042], ["Mo", "2h", 0.5, 0.5, 0.1014], ["Mo", "2h", 0.5, 0.5, 0.3048], ["Fe", "1d", 0.5, 0.5, 0.5]], "relaxed_in": "r²SCAN", "starting_structure": "a calculated one from the Alexandria database"}, "values": {"mean_charges_e": {"V": 0.67, "Mo": -0.65, "Fe": -0.74}, "charges_of_unlike_sites_e": {"V1": 0.64, "V2": 0.65, "V3": 0.7}, "mean_basin_volumes_Å3": {"V": 10.8, "Mo": 17.7, "Fe": 15.2}}, "ground_state": {"method": "r²SCAN", "program": "our DFT code", "energy_above_hull_meV_per_atom": 17, "magnetic_order": "antiferromagnetic", "kind_of_order_is_decided_in_this_method": false}, "notes_on_the_results": {"notes": ["The remaining notes are on the crystal's structure and ground state.", "The magnetic order is undecided, since the lowest states are too close to rank with confidence."]}, "run_times": {"this_property": ["Our DFT code, r²SCAN single point with Bader charges (20 atoms, 338 k-points, spin-polarised): 94 s on 16 vCPUs (AMD EPYC)."]}}